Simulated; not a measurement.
{"formula": "VNiGa", "space_group": "P-62m", "property": "plasma frequency and Fermi velocity", "method": {"name": "r²SCAN", "program": "The DFT code and BoltzTraP2 26.3.1", "known_error": "In our tests on 28 metals, its plasma frequencies missed the measured ones by 13% in the median and were mostly too high, most of all in the magnets Fe and FeSn, at 1.7 and 2.6 times the measured."}, "notes": ["BoltzTraP2 interpolated the bands from 407 irreducible k-points. The sums over the Fermi surface are at 300 K, without spin–orbit coupling, averaged over magnetic domains. The plasma frequency is Drude's, unscreened. All electrons are taken to have one mean free path λ, which isn't calculated. Correlations that make electrons heavier are left out.", "These are the figures of the magnetic order that is given, and can change much with that order.", "The remaining notes are on the crystal's structure and ground state.", "r²SCAN can give a metal moments that are too large, or that the real one lacks, and can choose the wrong order."], "caution": "The crystal's structure or ground state is in some doubt; see the notes after the results.", "values": {"plasma_frequency_eV": 1.85, "rms_fermi_velocity_1e5_m_per_s": 1.29, "resistivity_times_mean_free_path_1e-16_ohm_m2": 19.8, "lowest_plasma_frequency_eV": 1.71, "highest_plasma_frequency_eV": 2.09, "resistivity_times_mean_free_path_along_best_axis_1e-16_ohm_m2": 16.0, "resistivity_times_mean_free_path_along_worst_axis_1e-16_ohm_m2": 22.4}, "structure": {"cell": {"a": 6.964, "c": 2.734}, "sites": [["V", "3f", 0.3732, 0, 0], ["Ni", "1a", 0, 0, 0], ["Ni", "2d", "1/3", "2/3", 0.5], ["Ga", "3g", 0.709, 0, 0.5]], "relaxed_in": "r²SCAN", "starting_structure": "a calculated one from the Alexandria database"}, "ground_state": {"method": "r²SCAN", "program": "dft", "energy_above_hull_meV_per_atom": 61, "magnetic_order": "antiferromagnetic"}, "notes_on_the_results": {"notes": ["The plasma frequency is 1.71 eV in the ab plane and 2.09 along c, with a root mean square of 1.85. On their own k-mesh, these sums have 1.00 states per eV and atom at the Fermi level.", "The resistivity times λ is 22.4 × 10⁻¹⁶ Ω m² in the ab plane and 16.0 along c, with a harmonic mean of 19.8.", "The remaining notes are on the crystal's structure and ground state.", "The crystal lies 61 meV per atom above another structure of this formula, one from Alexandria in space group P6_3/mmc.", "A non-collinear magnetic order, of which none was calculated, is likely to be lower.", "In its magnetic order, a distortion shifts atoms by up to 0.02 Å, which is averaged out in the structure that is given."]}, "run_times": {"this_property": ["r²SCAN single point with band energies, 5 runs (18 atoms, 441 k-points, spin-polarised): from 96 s (bands at 68 k-points) to 4.2 min (bands at 320 k-points) on 16 vCPUs (Intel Xeon), summing to 15 min.", "BoltzTraP2, band interpolation and Boltzmann transport, 3 runs (18 atoms, 20 bands): from 7 s (68 irreducible k-points) to 9 s (407 irreducible k-points) on 4 vCPUs (AMD EPYC), summing to 23 s.", "Together these used 4.1 vCPU-hours."]}}